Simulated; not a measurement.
{"formula": "MnAl2WO8", "space_group": "Cmmm", "property": "Bader charges", "method": {"name": "r²SCAN+U (U = 1.7 eV on Mn and 3 eV on W), with Bader's analysis of the density", "program": "our DFT code", "known_error": "In our tests on over 100 crystals, our DFT code's and VASP's mean charges of an element differed by 0.01 e in the median, and by about 0.3 e at most, in perchlorates, where our DFT code's match a calculation with all the electrons."}, "notes": ["Sites are numbered by element in the order of the structure's list, and are given only where an element's atoms differ by 0.05 e or more.", "A Bader charge is not an oxidation state: in a salt it's usually smaller, and in an alloy it also counts how the atoms share the space.", "Our own script averages the atoms' charges, and gives any maximum of the density on a bond between two like atoms of a non-metal or metalloid to those atoms.", "The values leave out spin–orbit coupling.", "The remaining notes are on the crystal's structure and ground state.", "In our tests on oxides, the gap in r²SCAN with a U missed measured ones by 0.5 eV on average, and was about as often too wide as too narrow.", "r²SCAN+U can choose the wrong magnetic order, or give one to a crystal that really has none."], "values": {"mean_charges_e": {"Mn": 2.05, "Al": 2.6, "W": 3.27, "O": -1.32}, "charges_of_unlike_sites_e": {"O1": -1.42, "O2": -1.42, "O3": -1.21}, "mean_basin_volumes_Å3": {"Mn": 6.7, "Al": 3.2, "W": 8.3, "O": 11.8}}, "structure": {"cell": {"a": 6.216, "b": 6.459, "c": 5.751}, "sites": [["Mn", "2a", 0, 0, 0], ["Al", "4l", 0, 0.5, 0.2413], ["W", "2d", 0, 0, 0.5], ["O", "4g", 0.3021, 0, 0], ["O", "4h", 0.3081, 0, 0.5], ["O", "8n", 0, 0.1958, 0.2522]], "relaxed_in": "r²SCAN+U (U = 1.7 eV on Mn and 3 eV on W)", "starting_structure": "a calculated one from the Alexandria database"}, "ground_state": {"method": "r²SCAN+U", "program": "our DFT code", "energy_above_hull_meV_per_atom": 35, "magnetic_order": "antiferromagnetic"}, "run_times": {"this_property": ["Our DFT code, r²SCAN+U single point with Bader charges (24 atoms, 210 k-points, spin-polarised): 43 s on 16 vCPUs (AMD EPYC)."]}}